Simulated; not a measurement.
{"formula": "BaY2Se4", "space_group": "Cmcm", "property": "orbital make-up of the electronic states", "method": {"name": "r²SCAN+rVV10, with Löwdin's projections of the states", "program": "our DFT code", "known_error": "In our tests on 61 crystals, our DFT code and VASP agreed within 0.05 eV on a centre and 1 point on a share nine times in ten, but another choice of orbitals often changes a share by 10 to 60% of itself, and typically moves a centre by 0.1 eV, or by 0.3 for an early metal's d and 0.7 for a metal's p."}, "notes": ["Our DFT code projects the states on free atoms' orbitals, made orthogonal by Löwdin's method, and our own script averages over energy, so counts and shares are approximate.", "A shell's centre is the mean energy of the middle 80% of its filled states, over all its element's atoms, and its marks are the means around their 10% and 90% points. Its count includes its share of the bonds, so a formally empty shell has one too.", "Energies are from the valence-band top, and states are counted down to −17 eV. A shell may have gaps between its marks, so its centre is a mean and needn't be a level. Weight in a distant band can pull a mark far out, and the centre too.", "The shares of the highest filled and the lowest empty state are means over any states that are degenerate with them. Those within 0.3 eV can differ, since a flatter band nearby can outweigh that state.", "The rest of the states lies in shells that aren't named, such as most elements' outer s, or in no orbital, as between the atoms. Most metals' empty p shells aren't projected on, so their neighbours' counts and shares take in part of that weight.", "The empty d shell of Ba is projected on for the shares, and not for the counts.", "The d shells of Ba and Y are wide enough to take in part of the neighbours' states, so their weight in the filled states can be too high.", "These states are calculated without spin–orbit coupling, which would split Ba 5p and Se 4p.", "The remaining notes are on the crystal's structure and ground state.", "The gap in r²SCAN+rVV10 is typically 20 to 30% too narrow, by our tests."], "caution": "The crystal's structure or ground state is in some doubt; see the notes after the results.", "values": {"filled_shells": {"Ba 5p": {"electrons_per_atom": 6.0, "centre_eV": -12.27, "lower_mark_eV": -12.9, "upper_mark_eV": -11.2}, "Y 4d": {"electrons_per_atom": 1.8, "centre_eV": null, "lower_mark_eV": null, "upper_mark_eV": -1.1}, "Se 4p": {"electrons_per_atom": 4.9, "centre_eV": -1.81, "lower_mark_eV": -3.1, "upper_mark_eV": -0.6}}, "shares_within_0.3_eV_of_the_valence_band_top_percent": {"Se 4p": 91, "Y 4d": 4, "Ba 5d": 3, "the rest": 2}, "shares_within_0.3_eV_of_the_conduction_band_bottom_percent": {"Y 4d": 73, "Ba 5d": 15, "Se 4p": 6, "the rest": 5}, "shares_of_the_highest_filled_state_percent": {"Se 4p": 94, "Y 4d": 2, "Ba 5d": 2, "the rest": 2}, "shares_of_the_lowest_empty_state_percent": {"Y 4d": 73, "Ba 5d": 19, "Se 4p": 3, "the rest": 5}}, "structure": {"cell": {"a": 4.185, "b": 13.632, "c": 14.139}, "sites": [["Ba", "4c", 0, 0.1102, 0.25], ["Y", "8f", 0, 0.3651, 0.0666], ["Se", "4a", 0, 0, 0], ["Se", "4c", 0, 0.4352, 0.25], ["Se", "8f", 0, 0.2681, 0.6124]], "relaxed_in": "r²SCAN+rVV10", "starting_structure": "a calculated one from the Alexandria database"}, "ground_state": {"method": "r²SCAN+rVV10", "program": "our DFT code", "energy_above_hull_meV_per_atom": 27, "magnetic_order": "none"}, "notes_on_the_results": {"notes": ["Part of Y 4d lies far down, among the s bands, which pull its lower mark down to −10.9 eV, and can pull its centre too, which comes out at −2.93 eV, so neither is given as a value.", "The highest energy at which Ba 5p holds most of the states is −12.26 eV, with no empty range between that and the next filled states.", "The remaining notes are on the crystal's structure and ground state.", "The crystal lies 27 meV per atom above another structure of this formula, one from the Materials Project in space group Pnma."]}, "run_times": {"this_property": ["Our DFT code, r²SCAN+rVV10 single point with density of states, 2 runs (14 atoms, 108 k-points, 784-point k-mesh for the density of states): 59 to 66 s each on 16 vCPUs (AMD EPYC).", "Of these, the runs added for the analysis of the shells (methods run: r²SCAN+rVV10) used 18 vCPU-minutes.", "Of these, the runs added for the analysis of the band edges (methods run: r²SCAN+rVV10) used 16 vCPU-minutes.", "A calculation may also rest on runs that weren't added for it."]}}